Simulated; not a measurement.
{"formula": "NaMgNpCl6", "space_group": "P-31c", "property": "electric field gradients and quadrupole couplings", "method": {"name": "r²SCAN+U (U = 1 eV on Np)", "program": "dft", "known_error": "In our tests on 74 crystals, none a known magnet or with a U, 83 quadrupole couplings lay typically 10% from the measured ones, but small ones can be far off, and in four salts with nearly degenerate d orbitals Fe's Mössbauer splittings were mostly 1.6 to 3 times too large."}, "notes": ["The gradients are for atoms at rest. Vzz is the tensor's principal value of largest size. A coupling is the size of eQVzz/h, for the isotope's tabulated quadrupole moment Q (Stone, IAEA, INDC(NDS)-0833, 2021).", "Spin–orbit coupling is left out, which can move the gradients at and beside Np. In our tests it moved some heavy elements' by next to nothing, and Bi's in Bi₂Se₃ by over half.", "The gradients are those of the magnetic state, whose order, uneven filling of the orbitals or slight distortion can give a site a gradient or an asymmetry that the structure's symmetry forbids. Where it makes a site's atoms differ, the largest is given. An NQR line leaves out the hyperfine field of that order, which would split it.", "The remaining notes are on the crystal's structure and ground state.", "The ground state's moments on neptunium are the spins alone, without the orbital moments that spin–orbit coupling brings. The real moments on neptunium, and their order, may be quite different, or they may vanish.", "With spin–orbit coupling a gap in r²SCAN+U is usually too narrow, so it needn't be nearer the real one than the gap without.", "r²SCAN+U can choose the wrong magnetic order, or give one to a crystal that really has none."], "caution": "The crystal's structure or ground state is in some doubt; see the notes after the results.", "structure": {"cell": {"a": 6.811, "c": 12.037}, "sites": [["Na", "2b", 0, 0, 0], ["Mg", "2c", "1/3", "2/3", 0.25], ["Np", "2d", "2/3", "1/3", 0.25], ["Cl", "12i", 0.0282, 0.3642, 0.1313]], "relaxed_in": "r²SCAN+U (U = 1 eV on Np)", "starting_structure": "a calculated one from the Alexandria database"}, "values": {"sites": {"Na": {"Vzz_1e21_V_per_m2": 0.025, "asymmetry": 0.0, "isotope": "23Na", "quadrupole_coupling_size_MHz": 0.062, "highest_NQR_line_MHz": 0.031}, "Mg": {"Vzz_1e21_V_per_m2": 0.041, "asymmetry": 0.0, "isotope": "25Mg", "quadrupole_coupling_size_MHz": 0.195, "highest_NQR_line_MHz": 0.059}, "Np": {"Vzz_1e21_V_per_m2": null}, "Cl": {"Vzz_1e21_V_per_m2": -5.17, "asymmetry": 0.35, "Vzz_axis": "at 85° to its shortest bond (to Mg)", "isotope": "35Cl", "quadrupole_coupling_size_MHz": 10.2, "highest_NQR_line_MHz": 5.21}}}, "ground_state": {"method": "r²SCAN+U", "program": "dft", "energy_above_hull_meV_per_atom": 50, "magnetic_order": "ferromagnetic", "kind_of_order_is_decided_in_this_method": false}, "notes_on_the_results": {"notes": ["In 10²¹ V/m², Vzz comes out as +21.6 (asymmetry 0.00) at Np. That isn't given as a value, since the f shell may be partly filled, and this calculation can't be relied on for which of its orbitals are filled.", "By Löwdin's projections, Cl's p orbital along the axis of Vzz holds 1.91 electrons, and the two across it 1.84 each on average. These counts move charge from anions to cations, so they compare only between sites with like neighbours, and to about 0.03 electron. In our tests an imbalance of under 0.2 electron followed the gradient poorly.", "The remaining notes are on the crystal's structure and ground state.", "The magnetic order is undecided, since the lowest states are too close to rank with confidence.", "The electrons with a U may settle in several states, and this is the lowest that a search found in this cell."]}, "run_times": {"this_property": ["r²SCAN+U single point with electric field gradients (18 atoms, 75 k-points, spin-polarised): 38 s on 16 vCPUs (Intel Xeon).", "r²SCAN+U single point (18 atoms, 75 k-points, spin-polarised): 51 s on 16 vCPUs (Intel Xeon).", "Together these used 24 vCPU-minutes."]}}